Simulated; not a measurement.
{"formula": "AuAlTe2", "space_group": "Ibam", "property": "point defect", "of": {"defect": "interstitial Al"}, "method": {"name": "HSE06 supercell at one k-point, with the atoms held where r²SCAN+rVV10 left them after a search in PBEsol, and corrected for its size", "program": "VASP 6.6.1, with our DFT code for the band gap and the permittivities, and pydefect 0.10.1 for the correction"}, "notes": ["Charges from +3 to +1 were calculated, in a supercell of 48 atoms whose images lie 11.9 Å apart. There, at one mean-value k-point, away from Γ, VASP relaxed ten defect structures with PBEsol, and then, with r²SCAN+rVV10, the best at each charge that the defect held. A relaxation stops, often at its first step in the second functional, once it is predicted to gain under 4 meV more in the first or 8 meV in the second, and that gain is counted. One that runs out of steps may have up to 50 meV left. The size correction (after Kumagai and Oba) uses a static permittivity of 7.5 to 11.1 by axis.", "Each charge's spin was chosen at a k-point that splits degenerate levels, and in PBEsol unless another came close there, so a higher one may be the true one. Only its likeliest places were calculated, so a lower one may have been missed. Only the nearest neighbours are listed, so longer bonds may be left out.", "A shallow level's depth isn't the hybrid's own, since the model takes its mass and permittivity from the study in r²SCAN.", "The remaining notes are on the crystal's structure and ground state.", "Without spin–orbit coupling, a narrow gap in r²SCAN+rVV10 of a compound of Sb, Te, Hg or Tl can be too wide as well as too narrow."], "caution": "The crystal's structure or ground state is in some doubt; see the notes after the results.", "values": {"host_band_gap_eV": 1.4, "stable_charges": [3, 2, 1, 0], "further_charges_may_be_stable": true, "transition_levels": [{"charges": "+3/+2", "above_valence_band_eV": 0.08, "below_conduction_band_eV": 1.32}, {"charges": "+2/+1", "above_valence_band_eV": 0.43, "below_conduction_band_eV": 0.98}, {"charges": "+1/0", "above_valence_band_eV": 1.37, "below_conduction_band_eV": 0.04, "kind": "shallow donor"}]}, "structure": {"cell": {"a": 7.119, "b": 9.928, "c": 6.623}, "sites": [["Au", "4c", 0, 0, 0], ["Al", "4b", 0.5, 0, 0.25], ["Te", "8j", 0.2004, 0.3496, 0]], "relaxed_in": "r²SCAN+rVV10", "starting_structure": "a calculated one from the Open Quantum Materials Database"}, "ground_state": {"method": "r²SCAN+rVV10", "program": "our DFT code", "energy_above_hull_meV_per_atom": 7, "magnetic_order": "none"}, "notes_on_the_results": {"notes": ["VASP then ran HSE06 on three of the defect's structures and on the perfect cell, with the atoms held. Those are the states that were stable in r²SCAN or might become so, and the hybrid hasn't tested any other charge. The valence-band top is the perfect cell's highest level, moved by r²SCAN's step from its k-point to the true top, and the gap of 1.4 eV is HSE06's by our DFT code. These values leave out spin–orbit coupling, which narrows the ground state's gap by 0.08 eV.", "As the Fermi level rises through the gap, the defect's charge goes from +3 to +2, then +1, then 0. (+3/+2) lies 0.08 eV above the valence-band top and 1.32 eV below the conduction-band bottom. (+2/+1) lies 0.43 eV above the valence-band top and 0.98 eV below the conduction-band bottom. (+1/0) is shallow: no supercell had that charge, and a hydrogen-like model with a calculated band mass of 0.25 free-electron masses binds it by roughly 0.037 eV. No negative state was found to be stable in the gap.", "Counting from the valence-band top, the study from r²SCAN+rVV10's energies, in the same gap, has (+3/+2) at 0.11 eV; (+2/+1) at 0.52 eV; (+1/0) shallow, about 0.037 eV from the conduction-band bottom by a hydrogen-like model.", "At a charge of +3, it has 2 Au at 2.48 Å and 4 Te at 2.83 to 2.88 Å. At a charge of +2, with one unpaired electron, it has 2 Au at 2.47 Å and 3 Te at 2.90 to 3.00 Å. At a charge of +1, it has 2 Au at 2.49 Å and 2 Te at 2.92 to 2.96 Å.", "At a charge of +3 at least one starting structure didn't settle, or rearranged the whole cell, and is left out. No run was made at a charge of 0, so a deeper state there isn't ruled out. No run was made at a negative charge, since the search stops where PBEsol shows no level of the defect's own for more electrons, so such a state isn't ruled out. That near the valence-band top, and at so high a charge, (+3/+2) may not lie in the gap at all, given the error of the correction for the cell's size.", "The remaining notes are on the crystal's structure and ground state.", "Learned potentials relaxed some other structures of this formula and put them higher, and DFT didn't calculate them, so one may still be lower."], "on_the_method": {"known_error": "This sort of defect wasn't checked systematically, but donors' levels deeper than 0.1 eV were 0.3 eV from measured ones on average, and anion vacancies' 0.5 eV."}}, "run_times": {"this_property": ["Our DFT code, r²SCAN single point, 2 runs (8 atoms): 8 s (48 k-points) and 13 s (192 k-points) on 4 vCPUs (AMD EPYC).", "Our DFT code, r²SCAN single point with band energies, 2 runs (8 atoms, 48 k-points): 8 s (bands at 4 k-points) and 14 s (bands at 70 k-points) on 4 vCPUs (AMD EPYC).", "Our DFT code, HSE06 single point (8 atoms, 4×4×4 k-mesh): 38 s on 16 vCPUs (AMD EPYC).", "Our DFT code, r²SCAN single point with band energies (8 atoms, 75 k-points, bands at 4 k-points): 8 s on 4 vCPUs (AMD EPYC).", "Our DFT code, r²SCAN DFPT Γ-point phonons, permittivity and Born charges with their ground state (8 atoms, 5×5×5 k-mesh, 7×7×7 k-mesh for the density and further k-points of its own for the field's response): 79 s on 16 vCPUs (AMD EPYC).", "pydefect, finite-size charge corrections, 16 runs: 2 to 7 s each on 4 vCPUs, summing to 47 s.", "Its runs, timed or not, include those on the perfect crystal, and the semilocal search for the defect's structures."]}}